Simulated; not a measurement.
{"formula": "ZrO2", "space_group": "Pnma", "property": "elastic stiffness", "method": {"name": "r²SCAN, from the stresses under strains of about 1% with the atoms relaxed, at 0 K", "program": "dft", "known_error": "In our tests of r²SCAN on semiconductors and insulators without moments, the bulk modulus was typically 6% from the measured one (167 crystals), and the shear modulus 4%, mostly too high (57)."}, "notes": ["The constants are the independent ones, in Voigt's notation, with x along a and y in the plane of a and b.", "The first three moduli are a polycrystal's, as Hill's means of Reuss's and Voigt's bounds, and they give the sound speeds and the Debye temperature. The hydrostatic bulk modulus is a single crystal's, in the limit of zero pressure. The minimum conductivity is Cahill's estimate of what vibrations alone would carry in the same solid fully disordered, at high temperature, and isn't the crystal's.", "An elastically stable crystal can still have unstable vibrations.", "The remaining notes are on the crystal's structure and ground state.", "The gap in r²SCAN is typically 20 to 30% too narrow, by our tests."], "structure": {"cell": {"a": 10.593, "b": 3.491, "c": 3.836}, "sites": [["Zr", "4c", 0.134, 0.25, 0.086], ["O", "4c", 0.2173, 0.25, 0.595], ["O", "4c", 0.4604, 0.25, 0.7077]], "relaxed_in": "r²SCAN", "starting_structure": "a calculated one from the Open Quantum Materials Database"}, "values": {"bulk_modulus_GPa": 159, "shear_modulus_GPa": 74.7, "young_modulus_GPa": 194, "poisson_ratio": 0.3, "elastically_stable": true, "elastic_constants_GPa": {"C11": 315, "C12": 55.0, "C13": 101, "C22": 293, "C23": 135, "C33": 245, "C44": 105, "C55": 37.7, "C66": 77.0}, "density_g_per_cm3": 5.77, "hydrostatic_bulk_modulus_GPa": 159, "bulk_modulus_bounds_GPa": [159, 159], "shear_modulus_bounds_GPa": [68.0, 81.4], "universal_anisotropy_index": 0.99, "bulk_over_shear_modulus": 2.13, "young_moduli_along_x_y_z_GPa": [274, 218, 164], "linear_compressibilities_along_x_y_z_per_TPa": [2.16, 2.06, 2.06], "longitudinal_sound_speed_km_per_s": 6.7, "transverse_sound_speed_km_per_s": 3.6, "mean_sound_speed_km_per_s": 4.02, "debye_temperature_K": 525, "minimum_lattice_thermal_conductivity_W_per_m_K": 1.5}, "measured": ["Measured on ZrO2 (phase not stated): Poisson's ratio 0.3 (ceramic).", "Measured on ZrO2 (phase not stated): Poisson's ratio 0.3 (commercial gauge block ceramic).", "Measured on ZrO2 (phase not stated): Poisson's ratio 0.3 (engineering ceramic).", "Measured on ZrO2 (phase not stated): Young's modulus 210 GPa (ceramic).", "Measured on ZrO2 (phase not stated): Young's modulus 190 GPa (298 K).", "Measured: bulk modulus 316 GPa (OII).", "Measured: bulk modulus 332 GPa (cotunnite).", "Measured on ZrO2 (phase not stated): density 6.1 g/cm³ (structural zirconia ceramic).", "Measured on ZrO2 (phase not stated): density 5.76 g/cm³.", "Measured on ZrO2 (phase not stated): longitudinal speed of sound 7020 m/s (ceramic, sample density 5.70 g/cm3).", "Measured on ZrO2 (phase not stated): longitudinal speed of sound 7020 m/s, or 7.02 km/s (ceramic, sample density 5.70 g/cm3).", "Measured on ZrO2 (baddeleyite, P21/c): shear modulus 97 GPa.", "Measured on ZrO2 (monoclinic, P21/c): shear modulus 97 GPa (polycrystal, extrapolated to zero porosity).", "Measured on ZrO2 (phase not stated): shear modulus 95 GPa (ceramic, 298 K, dense, CaO-stabilised).", "Measured on ZrO2 (phase not stated): transverse speed of sound 3660 m/s (ceramic, sample density 5.70 g/cm3)."], "ground_state": {"method": "r²SCAN", "program": "dft", "energy_above_hull_meV_per_atom": 21, "magnetic_order": "none"}, "notes_on_the_results": {"notes": ["The remaining notes are on the crystal's structure and ground state.", "The crystal lies 21 meV per atom above another structure of this formula, a measured one (COD 2300296) in space group P2_1/c."]}, "run_times": {"this_property": ["r²SCAN relaxation in a fixed cell for the elastic constants, 6 runs (12 atoms, 120 k-points, 5 steps): 8 to 12 s each on 16 vCPUs (AMD EPYC), summing to 59 s.", "r²SCAN relaxation in a fixed cell for the elastic constants (12 atoms, 120 k-points, 2 steps): 13 s on 4 vCPUs (AMD EPYC).", "Together these used 17 vCPU-minutes."]}}